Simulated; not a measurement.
{"formula": "Ga2AsP", "space_group": "R3m", "property": "surface energy and band edges", "of": {"face": "(0 1 -1 2)", "terminations": ["half a plane of Ga, with AsP at 0.82 Å beneath it as cut", "half a plane of Ga, with AsP at 2.42 Å beneath it as cut"]}, "method": {"name": "r²SCAN on a slab", "program": "dft"}, "notes": ["The cut leaves half of one plane on each side, and a face that ends in a whole plane can have very different values.", "The slab's two sides differ, so its energy and stress are their means, and any pair of numbers is in the order of the terminations.", "The slab is bare and stoichiometric. A learned potential (PET-OMat) chose its cut.", "The remaining notes are on the crystal's structure and ground state.", "The gap in r²SCAN is typically 20 to 30% too narrow, by our tests."], "caution": "Some of these results are doubtful; see the notes after them.", "structure": {"cell": {"a": 3.93, "c": 19.261}, "sites": [["Ga", "3a", 0, 0, 0], ["Ga", "3a", 0, 0, 0.4952], ["As", "3a", 0, 0, 0.6224], ["P", "3a", 0, 0, 0.1226]], "relaxed_in": "r²SCAN", "starting_structure": "a calculated one from the Materials Project", "slab": {"atoms": 56, "thickness_A": 22.5, "surface_cell": {"a": 6.81, "b": 7.86, "gamma": 90.0}}}, "values": {"mean_surface_energy_J_per_m2": null, "ionisation_energy_eV": null, "electron_affinity_eV": null}, "ground_state": {"method": "r²SCAN", "program": "dft", "energy_above_hull_meV_per_atom": 10, "magnetic_order": "none"}, "notes_on_the_results": {"notes": ["As cut, the slab has an electric field inside, from a polar cut or from charge that passes between its sides, and it wasn't relaxed. Another termination of this face needn't have one. Such a field tilts a slab's levels, and makes its energy depend on its thickness. So its figures are unreliable, and none is given as a value.", "The cut breaks 7.5 Ga–As (2.42 Å) and 7.5 Ga–P (2.36 to 2.39 Å) bonds per nm², for the two new faces together.", "The remaining notes are on the crystal's structure and ground state.", "Another structure of this formula, one from Alexandria in space group I-42d, lies 6 meV per atom below the crystal."], "on_the_method": {"known_error": "None applies, since it gives no value."}}, "run_times": {"this_property": ["The learned potential PET-OMat, first guess at the structure, which DFT may not use (4 atoms): 6 s on 4 vCPUs (Intel Xeon).", "The learned potential PET-OMat, screening and relaxations of candidate slabs, 4 runs (at most 128 atoms): from 30 s (1 face) to 2.4 min (12 faces) on 16 vCPUs (AMD EPYC), summing to 4.8 min.", "r²SCAN relaxation in a fixed cell, 4 runs (cell with vacuum): from 22 s (28 atoms, 10 k-points, 4 steps) to 38 s (40 atoms, 10 k-points, 5 steps) on 16 vCPUs (AMD EPYC), summing to 2.0 min.", "r²SCAN single point, 9 runs: from 10 s (4 atoms, 180 k-points) to 70 s (28 atoms, 12 k-points, cell with vacuum) on 4 vCPUs, summing to 4.9 min.", "r²SCAN single point, 12 runs: from 24 s (32 atoms, 18 k-points, cell with vacuum) to 2.9 min (32 atoms, 98 k-points, cell with vacuum) on 16 vCPUs (AMD EPYC), summing to 13 min.", "r²SCAN single point with band energies, 2 runs (40 atoms, cell with vacuum): 62 s (12 k-points, bands at 21 k-points) and 63 s (9 k-points, bands at 20 k-points) on 16 vCPUs (AMD EPYC).", "r²SCAN single point with band energies, 2 runs (4 atoms, bands at 1 k-point): 6 s (108 k-points) and 7 s (196 k-points) on 4 vCPUs (AMD EPYC).", "HSE06 single point with band energies (4 atoms, 196 k-points, bands at 1 k-point): 13 s on 16 vCPUs (AMD EPYC).", "HSE06 single point, 2 runs (28 atoms, cell with vacuum): 5.3 min (4 k-points) and 6.3 min (8 k-points) on 16 vCPUs (AMD EPYC).", "Together these used 9.3 vCPU-hours.", "These runs were for 6 cuts of its faces together."]}}